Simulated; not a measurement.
{"formula": "TiRu3Al2", "space_group": "P4/mmm", "property": "Mössbauer parameters", "of": {"nucleus": "99Ru"}, "method": {"name": "r²SCAN", "program": "dft", "known_error": "In our tests its isomer shifts missed 11 measured ones by 0.06 mm/s on average, of a range of 1.9."}, "notes": ["The parameters are for atoms at rest. Velocities are for the γ ray of 89.4 keV. The coupling is eQVzz, for the excited level's tabulated quadrupole moment Q of +231 mb (Stone, IAEA, INDC(NDS)-0833, 2021). A site's number counts its element's sites in the structure's order.", "The isomer shift is against Ru metal, from the density at the nucleus by a straight line that is fitted to the measured shifts of 11 sites. Four of those are complex ions, which we calculated in salts of our own choice. We haven't compared this nucleus's calculated couplings with measured ones."], "values": {"sites": {"Ru1": {"isomer_shift_mm_per_s": -0.4, "quadrupole_coupling_mm_per_s": -0.09, "Vzz_1e21_V_per_m2": -1.1, "asymmetry": 0, "Vzz_axis": "along c"}, "Ru2": {"isomer_shift_mm_per_s": -0.19, "quadrupole_coupling_mm_per_s": -0.01, "Vzz_1e21_V_per_m2": -0.084, "asymmetry": 0, "Vzz_axis": "along c"}}, "mean_isomer_shift_mm_per_s": -0.26}, "structure": {"cell": {"a": 3.023, "c": 8.973}, "sites": [["Ti", "1a", 0, 0, 0], ["Ru", "1d", 0.5, 0.5, 0.5], ["Ru", "2h", 0.5, 0.5, 0.1691], ["Al", "2g", 0, 0, 0.3368]], "relaxed_in": "r²SCAN", "starting_structure": "a calculated one from the Alexandria database"}, "ground_state": {"method": "r²SCAN", "program": "dft", "energy_above_hull_meV_per_atom": 18, "magnetic_order": "none"}, "notes_on_the_results": {"notes": ["At Ru1, a coarser mesh of k-points changes the quadrupole coupling by 0.01 mm/s.", "By Löwdin's projections, Ru1's d orbitals hold 7.61 electrons, and dxy + dx²−y² − (dxz + dyz)/2 − dz² is −0.02, with z along the axis of Vzz; Ru2's d orbitals hold 7.52 electrons, and dxy + dx²−y² − (dxz + dyz)/2 − dz² is −0.02, with z along the axis of Vzz. These counts move charge from anions to cations, so they compare only between sites with like neighbours, and to about 0.03 electron. A positive imbalance makes Vzz more positive, but uneven p orbitals, which aren't counted, often outweigh it."]}, "run_times": {"this_property": ["r²SCAN single point with electric field gradients (6 atoms, 4,704 k-points): 10 s on 16 vCPUs (AMD EPYC).", "r²SCAN single point with electric field gradients (6 atoms, 2,250 k-points): 16 s on 4 vCPUs (AMD EPYC).", "r²SCAN single point (6 atoms, 1,024 k-points): 11 s on 4 vCPUs (AMD EPYC).", "Together these used 4.5 vCPU-minutes."]}}